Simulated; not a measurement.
{"formula": "K2NHS2O7", "space_group": "P2_1/c", "property": "orbital make-up of the electronic states", "method": {"name": "r²SCAN, with Löwdin's projections of the states", "program": "our DFT code", "known_error": "In our tests on 61 crystals, our DFT code and VASP agreed within 0.05 eV on a centre and 1 point on a share nine times in ten, but another choice of orbitals often changes a share by 10 to 60% of itself, and typically moves a centre by 0.1 eV, or by 0.3 for an early metal's d and 0.7 for a metal's p."}, "notes": ["Our DFT code projects the states on free atoms' orbitals, made orthogonal by Löwdin's method, and our own script averages over energy, so counts and shares are approximate.", "A shell's centre is the mean energy of the middle 80% of its filled states, over all its element's atoms, and its marks are the means around their 10% and 90% points. Its count includes its share of the bonds, so a formally empty shell has one too.", "What a shell has below the lowest energy that is counted, as in the 2s bands of N, O and F, is left out, so its count can be short.", "Energies are from the valence-band top, and states are counted down to −12 eV, or −17 for K 3p. A shell may have gaps between its marks, so its centre is a mean and needn't be a level. Weight in a distant band can pull a mark far out, and the centre too.", "The shares of the highest filled and the lowest empty state are means over any states that are degenerate with them. Those within 0.3 eV can differ, since a flatter band nearby can outweigh that state.", "The remaining notes are on the crystal's structure and ground state.", "The gap in r²SCAN is typically 20 to 30% too narrow, by our tests."], "caution": "Some of these results are doubtful; see the notes after them.", "values": {"filled_shells": {"K 3p": {"electrons_per_atom": 6.0, "centre_eV": -10.78, "lower_mark_eV": -10.9, "upper_mark_eV": -10.7}, "N 2p": {"electrons_per_atom": 3.6, "centre_eV": -4.1, "lower_mark_eV": -9.0, "upper_mark_eV": -0.2}, "H 1s": {"electrons_per_atom": 0.4, "centre_eV": -6.82, "lower_mark_eV": -8.7, "upper_mark_eV": -1.8}, "S 3p": {"electrons_per_atom": 1.3, "centre_eV": -5.89, "lower_mark_eV": -8.5, "upper_mark_eV": -3.3}, "O 2p": {"electrons_per_atom": 4.8, "centre_eV": -2.74, "lower_mark_eV": -6.6, "upper_mark_eV": -0.4}}, "shares_within_0.3_eV_of_the_valence_band_top_percent": {"O 2p": 75, "N 2p": 21, "the rest": 4}, "shares_within_0.3_eV_of_the_conduction_band_bottom_percent": {"N 2p": 21, "O 2p": 20, "S 3p": 4, "H 1s": 1, "the rest": 54}, "shares_of_the_highest_filled_state_percent": {"O 2p": 97, "N 2p": 2, "the rest": 1}, "shares_of_the_lowest_empty_state_percent": {"N 2p": 6, "O 2p": 5, "H 1s": 3, "S 3p": 1, "the rest": 85}}, "structure": {"cell": {"a": 7.505, "b": 10.064, "c": 10.949, "beta": 109.78}, "sites": [["K", "4e", 0.0425, 0.2487, 0.0138], ["K", "4e", 0.3454, 0.5993, 0.8165], ["N", "4e", 0.3105, 0.0048, 0.8489], ["H", "4e", 0.3559, 0.5582, 0.4271], ["S", "4e", 0.0822, 0.5447, 0.2682], ["S", "4e", 0.4384, 0.242, 0.8717], ["O", "4e", 0.0277, 0.0161, 0.1477], ["O", "4e", 0.0186, 0.0291, 0.6475], ["O", "4e", 0.1124, 0.6859, 0.2536], ["O", "4e", 0.3007, 0.1324, 0.907], ["O", "4e", 0.3694, 0.6915, 0.5685], ["O", "4e", 0.3797, 0.2487, 0.2319], ["O", "4e", 0.3942, 0.1436, 0.437]], "relaxed_in": "r²SCAN", "starting_structure": "a measured one from the Crystallography Open Database"}, "ground_state": {"method": "r²SCAN", "program": "our DFT code", "energy_above_hull_meV_per_atom": 170, "magnetic_order": "none"}, "notes_on_the_results": {"notes": ["The highest energy at which K 3p holds most of the states is −10.68 eV, and the next band begins 1.00 eV above that.", "The rest of the states lies in shells that aren't named, such as most elements' outer s, or in no orbital, as between the atoms. At the conduction-band bottom it is so large that the named shells are a poor description. Most metals' empty p shells aren't projected on, so their neighbours' counts and shares take in part of that weight."]}, "run_times": {"this_property": ["Our DFT code, r²SCAN single point with density of states (52 atoms, 36 k-points, 288-point k-mesh for the density of states): 3.0 min on 16 vCPUs (AMD EPYC)."]}}